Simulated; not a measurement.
{"formula": "Li2MnHf2Se6", "space_group": "C2/m", "property": "electric field gradients and quadrupole couplings", "method": {"name": "r²SCAN", "program": "dft", "known_error": "In our tests on 74 crystals, none a known magnet or with a U, 83 quadrupole couplings lay typically 10% from the measured ones, but small ones can be far off, and in four salts with nearly degenerate d orbitals Fe's Mössbauer splittings were mostly 1.6 to 3 times too large."}, "notes": ["The gradients are for atoms at rest. Vzz is the tensor's principal value of largest size. A coupling is the size of eQVzz/h, for the isotope's tabulated quadrupole moment Q (Stone, IAEA, INDC(NDS)-0833, 2021). A site's number counts its element's sites in the structure's order.", "Spin–orbit coupling is left out, which can move the gradients at and beside Hf. In our tests it moved some heavy elements' by next to nothing, and Bi's in Bi₂Se₃ by over half.", "The gradients are those of the magnetic state, whose order, uneven filling of the orbitals or slight distortion can give a site a gradient or an asymmetry that the structure's symmetry forbids. Where it makes a site's atoms differ, the largest is given. An NQR line leaves out the hyperfine field of that order, which would split it.", "The remaining notes are on the crystal's structure and ground state.", "r²SCAN can choose the wrong magnetic order, or give one to a crystal that really has none."], "caution": "Some of these results are doubtful; see the notes after them.", "values": {"sites": {"Li": {"Vzz_1e21_V_per_m2": 0.016, "asymmetry": 0.28, "isotope": "7Li", "quadrupole_coupling_size_MHz": 0.016, "highest_NQR_line_MHz": 0.008}, "Mn": {"Vzz_1e21_V_per_m2": -1.87, "asymmetry": 0.19, "Vzz_axis": "towards a neighbouring Se", "isotope": "55Mn", "quadrupole_coupling_size_MHz": 14.9, "highest_NQR_line_MHz": 4.44}, "Hf": {"Vzz_1e21_V_per_m2": -3.17, "asymmetry": 0.52, "isotope": "177Hf", "quadrupole_coupling_size_MHz": 258, "highest_NQR_line_MHz": 53.7}, "Se1": {"Vzz_1e21_V_per_m2": 1.13, "asymmetry": 0.09}, "Se2": {"Vzz_1e21_V_per_m2": 1.73, "asymmetry": 0.97}}}, "structure": {"cell": {"a": 6.575, "b": 11.53, "c": 6.821, "beta": 108.74}, "sites": [["Li", "4g", 0, 0.1675, 0], ["Mn", "2c", 0, 0, 0.5], ["Hf", "4h", 0, 0.3339, 0.5], ["Se", "4i", 0.2569, 0, 0.2631], ["Se", "8j", 0.2488, 0.1713, 0.7392]], "relaxed_in": "r²SCAN", "starting_structure": "a calculated one from the Alexandria database"}, "ground_state": {"method": "r²SCAN", "program": "dft", "energy_above_hull_meV_per_atom": 15, "magnetic_order": "antiferromagnetic"}, "notes_on_the_results": {"notes": ["By Löwdin's projections, Mn's d orbitals hold 5.35 electrons, and dxy + dx²−y² − (dxz + dyz)/2 − dz² is −0.02, with z along the axis of Vzz. These counts move charge from anions to cations, so they compare only between sites with like neighbours, and to about 0.03 electron. A positive imbalance makes Vzz more positive, but uneven p orbitals, which aren't counted, often outweigh it.", "Where the asymmetry is near 1, Vzz's sign and axis say little.", "The remaining notes are on the crystal's structure and ground state.", "Without a U, the gap in r²SCAN of a compound with moments on an open d shell can be several times too narrow."]}, "run_times": {"this_property": ["r²SCAN single point with electric field gradients (22 atoms, 90 k-points, spin-polarised): 2.2 min on 16 vCPUs (Intel Xeon).", "r²SCAN single point (22 atoms, 90 k-points, spin-polarised): 66 s on 16 vCPUs (AMD EPYC).", "Together these used 53 vCPU-minutes."]}}